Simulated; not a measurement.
{"formula": "Cs2RbAlCl6", "space_group": "Fm-3m", "property": "electric field gradients and quadrupole couplings", "method": {"name": "r²SCAN+rVV10", "program": "dft", "known_error": "In our tests on 74 crystals, 83 quadrupole couplings of various elements lay typically 10% from the measured ones, and within 25% four times in five, though small ones can be far off."}, "notes": ["The gradients are for atoms at rest. Vzz is the tensor's principal value of largest size. A coupling is the size of eQVzz/h, for the isotope's tabulated quadrupole moment Q (Stone, IAEA, INDC(NDS)-0833, 2021).", "The remaining notes are on the crystal's structure and ground state.", "The gap of a halide in r²SCAN+rVV10 is typically 25 to 35% too narrow, by our tests."], "values": {"sites": {"Cs": {"Vzz_1e21_V_per_m2": 0.0}, "Rb": {"Vzz_1e21_V_per_m2": 0.0}, "Al": {"Vzz_1e21_V_per_m2": 0.0}, "Cl": {"Vzz_1e21_V_per_m2": 9.6, "asymmetry": 0.0, "Vzz_axis": "along ⟨100⟩ (towards a neighbouring Al)", "isotope": "35Cl", "quadrupole_coupling_size_MHz": 19.0, "highest_NQR_line_MHz": 9.48}}}, "structure": {"cell": {"a": 10.733}, "sites": [["Cs", "8c", 0.25, 0.25, 0.25], ["Rb", "4a", 0, 0, 0], ["Al", "4b", 0.5, 0.5, 0.5], ["Cl", "24e", 0.2833, 0, 0]], "relaxed_in": "r²SCAN+rVV10", "starting_structure": "a calculated one from the Open Quantum Materials Database"}, "ground_state": {"method": "r²SCAN+rVV10", "program": "dft", "energy_above_hull_meV_per_atom": 15, "magnetic_order": "none"}, "notes_on_the_results": {"notes": ["Among the atoms of Cl, Vzz lies along 3 different directions.", "By Löwdin's projections, Cl's p orbital along the axis of Vzz holds 1.73 electrons, and the two across it 1.89 each on average. These counts move charge from anions to cations, so they compare only between sites with like neighbours, and to about 0.03 electron. In our tests an imbalance of under 0.2 electron followed the gradient poorly."]}, "run_times": {"this_property": ["r²SCAN+rVV10 single point with electric field gradients (10 atoms, 5×5×5 k-mesh): 13 s on 4 vCPUs (Intel Xeon).", "r²SCAN+rVV10 single point (10 atoms, 5×5×5 k-mesh): 16 s on 4 vCPUs (Intel Xeon).", "Together these used 1.9 vCPU-minutes."]}}